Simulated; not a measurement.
{"formula": "VF5", "space_group": "Pnma", "property": "electric field gradients and quadrupole couplings", "method": {"name": "r²SCAN+rVV10", "program": "dft", "known_error": "In our tests on 74 crystals, 83 quadrupole couplings of various elements lay typically 10% from the measured ones, and within 25% four times in five, though small ones can be far off."}, "notes": ["The gradients are for atoms at rest. Vzz is the tensor's principal value of largest size. A coupling is the size of eQVzz/h, for the isotope's tabulated quadrupole moment Q (Stone, IAEA, INDC(NDS)-0833, 2021). A site's number counts its element's sites in the structure's order.", "The remaining notes are on the crystal's structure and ground state.", "A crystal with this formula and space group has been made, but this one began from another, predicted structure, and needn't have the same arrangement of atoms.", "The gap of a halide in r²SCAN+rVV10 is typically 25 to 35% too narrow, by our tests."], "caution": "The crystal's structure or ground state is in some doubt; see the notes after the results.", "structure": {"cell": {"a": 5.124, "b": 8.302, "c": 7.693}, "sites": [["V", "4c", 0.2347, 0.25, 0.0643], ["F", "4c", 0.0343, 0.25, 0.531], ["F", "4c", 0.0572, 0.25, 0.879], ["F", "4c", 0.4295, 0.25, 0.2943], ["F", "8d", 0.234, 0.0443, 0.1025]], "relaxed_in": "r²SCAN+rVV10", "starting_structure": "a calculated one from the Materials Project"}, "values": {"sites": {"V": {"Vzz_1e21_V_per_m2": -7.05, "asymmetry": 0.57, "Vzz_axis": "along b (towards a neighbouring F)", "isotope": "51V", "quadrupole_coupling_size_MHz": 8.86, "highest_NQR_line_MHz": 1.83}, "F1": {"Vzz_1e21_V_per_m2": 6.72, "asymmetry": 0.34}, "F2": {"Vzz_1e21_V_per_m2": 6.9, "asymmetry": 0.22}, "F3": {"Vzz_1e21_V_per_m2": 12.6, "asymmetry": 0.56}, "F4": {"Vzz_1e21_V_per_m2": 7.48, "asymmetry": 0.19}}}, "ground_state": {"method": "r²SCAN+rVV10", "program": "dft", "energy_above_hull_meV_per_atom": 10, "magnetic_order": "none"}, "notes_on_the_results": {"notes": ["By Löwdin's projections, V's d orbitals hold 2.92 electrons, and dxy + dx²−y² − (dxz + dyz)/2 − dz² is −0.08, with z along the axis of Vzz. These counts move charge from anions to cations, so they compare only between sites with like neighbours, and to about 0.03 electron. A positive imbalance makes Vzz more positive, but uneven p orbitals, which aren't counted, often outweigh it.", "The remaining notes are on the crystal's structure and ground state.", "The crystal lies 10 meV per atom above another structure of this formula, a measured one (COD 1533109) in space group Pnma too but with its atoms arranged differently."]}, "run_times": {"this_property": ["r²SCAN+rVV10 single point with electric field gradients (24 atoms, 128 k-points): 7 s on 16 vCPUs (AMD EPYC).", "r²SCAN+rVV10 single point (24 atoms, 128 k-points): 14 s on 16 vCPUs (AMD EPYC).", "Together these used 5.6 vCPU-minutes."]}}